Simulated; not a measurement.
{"property": "core-level binding energies and their shifts (XPS)", "molecule": "SbI3", "molecule_name": "antimony triiodide", "structure_from": "One conformer of a single free molecule, which r²SCAN+rVV10 in our DFT code relaxed from the learned potential OrbMol's. Some such vapours are largely dimers, and some of these compounds may never have been made.", "series": ["Core levels of compounds of Sb, as free molecules, changing the ligands", "Core levels of the compounds MI3, as free molecules, changing the central atom M"], "definition": "A binding energy is the energy that takes one electron out of that atom's core shell, with the other electrons relaxed and the nuclei held, as in the main line of an X-ray photoelectron spectrum (XPS). It counts from the vacuum level. A shift is this line less the other, so that a positive one is a higher binding energy. Its initial-state part is the change in the depth of the shell's Kohn–Sham level without a hole, and its final-state part is the rest, which is negative where the hole is better screened. Satellites, multiplets and vibrations are left out.", "method": "Plane-wave PAW DFT in VASP 6.6.1, in r²SCAN, HSE06, RPBE and PBEsol, all on that one structure, with a cutoff of 450 eV, real-space projectors, Gaussian smearing of 0.05 eV and a cube 15 Å wide, with the Coulomb kernel cut off. The PAW files are Sb_d_GW and I. Each energy is the difference of two self-consistent total energies, with and without the hole (ΔSCF). The hole is spherical and has no spin, and the rest of the core is frozen. The runs have no spin. The electron leaves the molecule. With a hole the bands' fillings are held, with few or no empty bands, so VASP's warnings of too few bands and of their order are expected. The energy is minimised until a step gains under 3 meV, or for at most 40 steps (twice, if those still gain over 30), in PBEsol from the ground state's orbitals, and then in each other functional from the last one's. That aims at the state which grows out of the ground state, though where the hole pulls an empty level down, electrons can drift into it. Charges are Bader's, from critic2, and count the hole's own. They're only a rough guide to a shift, since a hole makes its atom's basin swell, and the border between two atoms of one element moves easily.", "scale": "The calculation gives only differences, so each functional is made to match one measured line of each element, which no shift depends on: Sb 3d5/2 at 528.2 eV from the Fermi level in antimony (as given by the X-Ray Data Booklet), with HSE06 made to match r²SCAN on SbH3 gas instead; I 3d5/2 at 627.56 eV in HI gas (as given by Beach, 1985). ", "known_errors": "Our lab check was on free molecules. r²SCAN missed 90 measured shifts between two gases or two atoms of one by 0.14 eV on average, or 7% of their mean size (HSE06 by 0.16 eV, RPBE by 0.21 eV and PBEsol by 0.17 eV), and by 0.8 at most, and had the right sign in 86 of the 86 of 0.2 eV or more. That met our own marks. It didn't cover all of this molecule's elements. The scale of Sb is set in a metallic crystal, and carries over to other materials less well. On such scales r²SCAN's binding energies of gases were off from measurements by -0.1 to +0.1 eV for Sn, -1.2 to -0.3 eV for Ti, -1.1 to -0.3 eV for Cr, +0.3 to +0.4 eV for Fe and +0.2 to +0.9 eV for Co (at most 0.3%), and no other element was tested. A distance between such a line and another element's has that error too, and shifts between like compounds should be surer. On the molecules by which we chose the PAW files, r²SCAN's shifts differed on average from those of all-electron PySCF, whose whole core relaxes, by 0.01 eV for Sb (0%; 3 molecules; 0.03 eV in the final-state part alone) and 0.05 eV for I (1%; 3 molecules; 0.32 eV in the final-state part alone). A line also depends on its structure: bonds 0.02 Å shorter moved one molecule's Hf 4f by 0.22 eV.", "second_code": "PySCF repeated the shifts on the same structures, also with a spherical hole that has no spin, but always in the line's own shell, and with the whole core relaxed. Its r²SCAN has all electrons, scalar relativity (X2C), and Dyall's triple-zeta basis, with its core functions on the hole's atom. That missed 84 of our check's measured shifts by 0.14 eV on average, or 7%, where VASP's r²SCAN missed them by 0.13.", "lines": [{"line": "Sb 3d5/2", "atom": "Sb1", "which_is": "Sb bonded to 3 I", "atoms_like_it_with_itself": 1, "bond_lengths_ang": {"I": [2.73, 2.73, 2.73]}, "binding_energy_eV": {"r²SCAN": 536.59, "HSE06": 536.68, "RPBE": 536.4, "PBEsol": 536.54}, "shifts": [{"from": "free SbH3's Sb bonded to 3 H", "eV": {"r²SCAN": 1.05, "HSE06": 1.15, "RPBE": 0.89, "PBEsol": 0.99}, "initial-state_part_in_r²SCAN_eV": 2.16, "final-state_part_in_r²SCAN_eV": -1.11}], "that_shift_in_PySCF": {"eV": {"r²SCAN": 1.06}}, "in_r²SCAN": {"bader_charge_without_and_with_the_hole_e": [0.96, 0.88]}}, {"line": "I 3d5/2", "atom": "I2", "which_is": "I bonded to Sb", "atoms_like_it_with_itself": 3, "bond_lengths_ang": {"Sb": [2.73]}, "binding_energy_eV": {"r²SCAN": 626.12, "HSE06": 626.14, "RPBE": 626.06, "PBEsol": 626.15}, "shifts": [{"from": "free HI's I bonded to H", "eV": {"r²SCAN": -1.44, "HSE06": -1.42, "RPBE": -1.5, "PBEsol": -1.41}, "initial-state_part_in_r²SCAN_eV": -0.02, "final-state_part_in_r²SCAN_eV": -1.42}], "that_shift_in_PySCF": {"eV": {"r²SCAN": -1.35}}, "in_r²SCAN": {"bader_charge_without_and_with_the_hole_e": [-0.32, 0.21]}}], "agreement_of_the_functionals": {"shifts_whose_sign_they_agree_on": 2, "shifts_whose_sign_they_disagree_on": 0, "their_mean_span": "0.17 eV, or 14% of the shifts' mean size"}, "structure": {"about": "In Å. The atoms with lines are numbered.", "atoms": ["Sb1 0.00 0.00 0.00", "I2 -0.90 1.47 -2.12", "I 2.33 1.32 0.52", "I 0.98 -2.18 -1.32"]}, "run_times": ["a molecule's ground state and core hole in PySCF, in r²SCAN, 2 runs (4 atoms): 82 to 93 s each on 16 vCPUs (AMD EPYC)."]}